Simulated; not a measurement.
{"formula": "CoSb3", "space_group": "Im-3", "property": "relaxed structure and ground state", "method": {"name": "r²SCAN+D4", "program": "dft", "in_general": "The crystal is relaxed with density functional theory in a plane-wave PAW code, using r²SCAN+D4, with spin. That is r²SCAN, a meta-GGA functional, with the D4 correction for dispersion forces. DFT starts from a learned potential's guess (PET-MAD or PET-OMat) where that lies near the starting structure, and from the starting structure too where the guess goes far. A few collinear magnetic orders are tried wherever a moment survives, and the relaxation keeps the starting symmetry unless such an order lowers it. All this is at 0 K, for perfectly ordered crystals, without zero-point energy, spin–orbit coupling or a Hubbard U. D4 adds an attraction between pairs of atoms, whose strength goes by their elements, their numbers of neighbours and their estimated charges, and a term for triples. For many elements the pairs' strength can change abruptly with the number of neighbours, which put steps of up to 40 meV per atom in the energies of their measured crystals as we scaled the cells. Such steps turned up with Be, Na, Mg, K, Ca, Cr, Mn, Fe, Co, Ni, Rb, Sr, Tc, Ru, Pd, In, Sn, Cs, Ba, Eu, Re, Os, Tl and Pb, though seldom with some of them. Smaller ones, of up to about 7 meV per atom, also turned up with some of the other elements, most often Mo and W.", "caveats": ["r²SCAN puts the magnetic metals Cr, Fe and Co too low in energy beside many of their compounds, so one that has been made can seem unstable, most of all where that element is among its competing phases. In our tests, the formation energies of CoSb, Co₂P, Zr₂Co, HfCo₂, FeGe, FeSi and Cr₃Si lay about 0.1 to 0.2 eV per atom above measured ones, but those of Pt's alloys with Cr or Fe (CrPt₃, FePt, FePt₃ and Fe₃Pt) lay about as far below."]}, "notes": ["r²SCAN puts the magnetic metals Cr, Fe and Co too low in energy beside many of their compounds, so one that has been made can seem unstable, most of all where that element is among its competing phases. In our tests, the formation energies of CoSb, Co₂P, Zr₂Co, HfCo₂, FeGe, FeSi and Cr₃Si lay about 0.1 to 0.2 eV per atom above measured ones, but those of Pt's alloys with Cr or Fe (CrPt₃, FePt, FePt₃ and Fe₃Pt) lay about as far below.", "The dispersion term of r²SCAN+D4 can change abruptly with an atom's number of neighbours. As we scaled measured crystals' cells, this put steps of up to 9 meV per atom in the energies of some with Co. We didn't check this crystal or its elements' references for such a step. One could make its cell and energy wrong."], "structure": {"cell": {"a": 9.02}, "sites": [["Co", "8c", 0.25, 0.25, 0.25], ["Sb", "24g", 0, 0.1586, 0.3339]], "relaxed_in": "r²SCAN+D4", "starting_structure": "a measured one from the Crystallography Open Database", "before_relaxation": {"space_group": "Im-3", "cell": {"a": 9.035}, "sites": [["Co", "8c", 0.25, 0.25, 0.25], ["Sb", "24g", 0, 0.1602, 0.3351]]}}, "values": {"volume_Å3_per_atom": 22.94, "density_g_per_cm3": 7.68, "formation_energy_eV_per_atom": -0.154, "band_gap_eV": 0.47, "least_direct_gap_eV": 0.47, "magnetic_order": "none"}, "measured": ["Measured at an unlisted temperature: a = 9.035 Å (Acta Chemica Scandinavica A 28, 99, 1974; COD 9015513). The relaxed volume is 0.5% smaller. In the measured cell, the relaxed fractional coordinates put every atom within 0.02 Å of its measured place."], "notes_on_the_results": {"notes": ["Relaxed CoSb₃: space group Im-3, 16 atoms in the primitive cell, 22.94 Å³ per atom, 7.68 g/cm³", "Neighbours: Co has 6 Sb at 2.52 Å [octahedron, angles 86 to 94°]. Sb has 2 Co at 2.52 Å (127° apart) and 2 Sb at 2.86 and 3.00 Å.", "Formation energy: −0.154 eV per atom, from ferromagnetic fcc Co (space group Fm-3m; r²SCAN+D4 puts this form 26 meV per atom lower than hcp Co) and rhombohedral Sb (space group R-3m).", "Magnetism: no moments survive from a start with parallel spins.", "Band gap (r²SCAN+D4): 0.47 eV, direct, at Γ."]}, "run_times": {"this_calculation": ["r²SCAN+D4 single point, 3 runs (16 atoms): from 19 s (128 k-points) to 30 s (3×3×3 k-mesh, spin-polarised) on 4 vCPUs, summing to 76 s.", "r²SCAN+D4 relaxation (16 atoms, 4×4×4 k-mesh, 5 steps): 55 s on 16 vCPUs (Intel Xeon).", "r²SCAN+D4 single point with band energies (16 atoms, 4×4×4 k-mesh, bands at 38 k-points): 10 s on 16 vCPUs (AMD EPYC).", "r²SCAN+D4 single point with band energies (16 atoms, 4×4×4 k-mesh, bands at 16 k-points): 40 s on 4 vCPUs (AMD EPYC).", "Together these used 25 vCPU-minutes."]}}